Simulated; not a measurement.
{"formula": "Rb2K3InBr6", "space_group": "C2/m", "property": "Bader charges", "method": {"name": "r²SCAN+rVV10, with Bader's analysis of the density", "program": "our DFT code", "known_error": "In our tests on over 100 crystals, our DFT code's and VASP's mean charges of an element differed by 0.01 e in the median, and by about 0.3 e at most, in perchlorates, where our DFT code's match a calculation with all the electrons."}, "notes": ["A Bader charge is not an oxidation state: in a salt it's usually smaller, and in an alloy it also counts how the atoms share the space.", "Our own script averages the atoms' charges, and gives any maximum of the density on a bond between two like atoms of a non-metal or metalloid to those atoms.", "The remaining notes are on the crystal's structure and ground state.", "The gap of a halide in r²SCAN+rVV10 is typically 25 to 35% too narrow, by our tests."], "structure": {"cell": {"a": 20.531, "b": 4.69, "c": 9.425, "beta": 103.85}, "sites": [["Rb", "4i", 0.3347, 0, 0.1701], ["K", "2a", 0, 0, 0], ["K", "4i", 0.3333, 0, 0.6667], ["In", "2c", 0, 0, 0.5], ["Br", "4i", 0.164, 0, 0.0897], ["Br", "4i", 0.1671, 0, 0.5729], ["Br", "4i", 0.4964, 0, 0.7506]], "relaxed_in": "r²SCAN+rVV10", "starting_structure": "a calculated one from the Alexandria database"}, "values": {"mean_charges_e": {"Rb": 0.83, "K": 0.84, "In": 0.72, "Br": -0.82}, "mean_basin_volumes_Å3": {"Rb": 29.0, "K": 22.1, "In": 33.4, "Br": 46.9}}, "ground_state": {"method": "r²SCAN+rVV10", "program": "our DFT code", "energy_above_hull_meV_per_atom": 21, "magnetic_order": "none"}, "run_times": {"this_property": ["Our DFT code, r²SCAN+rVV10 single point with Bader charges (12 atoms, 96 k-points): 20 s on 16 vCPUs (Intel Xeon)."]}}